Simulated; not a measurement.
{"formula": "BAs", "space_group": "F-43m", "property": "relaxed structure and ground state", "method": {"name": "LDA", "program": "dft", "in_general": "The crystal is relaxed with density functional theory in a plane-wave PAW code, using LDA, the local density approximation, with spin. DFT starts from a learned potential's guess (PET-MAD or PET-OMat) where that lies near the starting structure, and from the starting structure too where the guess goes far. A few collinear magnetic orders are tried wherever a moment survives, and the relaxation keeps the starting symmetry unless such an order lowers it. All this is at 0 K, for perfectly ordered crystals, without zero-point energy, spin–orbit coupling, a Hubbard U or long-range dispersion forces.", "caveats": ["Its PAW files were made for PBE, and in tests two programs' LDA formation energies typically differed by 0.01 eV per atom, and by 0.02 in oxides."]}, "values": {"volume_Å3_per_atom": 13.25, "density_g_per_cm3": 5.37, "formation_energy_eV_per_atom": -0.042, "band_gap_eV": 1.11, "least_direct_gap_eV": 3.29, "magnetic_order": "none"}, "structure": {"cell": {"a": 4.732}, "sites": [["B", "4a", 0, 0, 0], ["As", "4c", 0.25, 0.25, 0.25]], "relaxed_in": "LDA", "starting_structure": "a measured one from the Crystallography Open Database", "before_relaxation": {"space_group": "F-43m", "cell": {"a": 4.777}, "sites": [["B", "4a", 0, 0, 0], ["As", "4c", 0.25, 0.25, 0.25]]}}, "measured": ["Measured at an unlisted temperature: a = 4.777 Å (Wyckoff, Crystal Structures, volume 1, 1963; COD 9008833). The relaxed volume is 2.8% smaller."], "notes_on_the_results": {"notes": ["Relaxed BAs: space group F-43m, 2 atoms in the primitive cell, 13.25 Å³ per atom, 5.37 g/cm³", "Neighbours: B has 4 As at 2.05 Å. As has 4 B at 2.05 Å.", "Formation energy: −0.042 eV per atom, from α-rhombohedral B (space group R-3m) and grey As (space group R-3m).", "Magnetism: no moments survive from a start with parallel spins.", "Band gap (LDA): 1.11 eV, indirect, from Γ to a point near k = (0.78, 0, 0). The least direct gap is 3.29 eV, at Γ. Here k is in the reciprocal axes of the conventional cell."]}, "run_times": {"this_calculation": ["LDA single point, 2 runs (2 atoms): 1 s (7×7×7 k-mesh, spin-polarised) and 2 s (11×11×11 k-mesh) on 4 vCPUs (Intel Xeon).", "LDA relaxation (2 atoms, 7×7×7 k-mesh, 4 steps): 5 s on 4 vCPUs (Intel Xeon).", "LDA single point with band energies, 2 runs (2 atoms, 7×7×7 k-mesh): 1 s (bands at 73 k-points) and 1 s (bands at 8 k-points) on 4 vCPUs (Intel Xeon).", "Together these used 40 vCPU-seconds."]}}